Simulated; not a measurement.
{"material": "amorphous SiO₂/largely crystalline HfO₂ with an oxide layer of 50% Dy and 50% W", "family": "dipole layers between amorphous silica and largely crystalline hafnia", "design": {"dopant": "Dy", "codopant": "W", "share": 50}, "added_cations_1e14_per_cm2": {"Dy": 3.63, "W": 3.63}, "method": "Learned potentials made this structure. NEP89 quenched the two films, and PET-MAD relaxed them, and then, with every mass set to 25 u, melted the middle of the stack at 5000 K, held it at 3200 K for 4.5 ps, cooled it to 1400 K in 9 ps and then to 100 K, and relaxed it. r²SCAN in our DFT code at 500 eV (PAW, Γ point, dipole correction) then relaxed it for up to 12 steps, towards 0.12 eV/Å. Atoms tagged 0 stayed where the potentials put them, and those tagged 2 moved as one body. The undoped stacks' and crystalline oxides' values were calculated beforehand in our DFT code, with the same PAW files. A threshold shift is the vacuum step of a blank, which is the same stack with a layer of HfO₂, less this stack's. The learned potential is poor for open 4f shells, so it melted Y in place of Dy, and only the DFT relaxation tells the two apart. There Dy is trivalent, with its 4f electrons held in the core, so their levels are left out of the gap.", "check_against_measurements": "This method missed its check: for six elements, differences between mean shifts were 0.32 V off, where 0.25 was allowed and predicting no change gives 0.44. That supports a large change's direction, and not its size. The other quantities are unchecked. Measured with Dy alone, in other stacks: about −0.25 V from a 1 nm cap, of which an unknown share reached the interface (Van Elshocht et al., Journal of Vacuum Science and Technology B 27, 209, 2009). No measured shift was compared for W.", "limits": "There is no silicon channel, gate metal or fixed charge, and the layer was put at the interface by hand. The potentials have no explicit long-range electrostatics. PET-MAD's energies favour large dipoles more than r²SCAN's do, so it probably exaggerates differences between layers. The slab's free faces can set its gap. The melt's height is fixed by an assumed volume for each oxide, which the added thickness mostly repeats.", "note": "This is one small glass. Its step scatters from glass to glass by 0.6 to 1.2 V, depending on the layer, so only the mean of many is a prediction. A state's shares are as our DFT code divides it among the atoms, and another division would give other shares.", "caution": "Some of these results are doubtful; see the notes after them.", "zero_of_the_shifts": "The blank only adds HfO₂ to HfO₂, which should shift nothing, yet its vacuum step lies 0.26 ± 0.05 V from that of the stack with no layer, for an unknown cause. So the zero of these shifts is unsure by about that much, and those from the blank were mostly more negative than the measured ones.", "threshold_shift_of_all_cells_V": {"mean": -0.297, "standard_error": 0.073, "cells": 128, "mean_from_the_stack_with_no_layer": -0.032}, "r2SCAN": {"vacuum_step_hafnia_less_silica_eV": -2.54, "slab_gap_eV": 2.734, "highest_filled_state_shares": {"O": 0.95, "Si": 0.03, "Hf": 0.0, "Dy": 0.01, "W": 0.0}, "lowest_empty_state_shares": {"O": 0.37, "Si": 0.0, "Hf": 0.05, "Dy": 0.01, "W": 0.57}, "threshold_shift_V": 0.896, "largest_force_left_eV_per_angstrom": 0.11, "dopants": {"Dy": {"effective_coordination_number": 5.38, "oxygen_bond_angstrom": 2.25, "share_of_its_oxygens_on_Si": 0.29, "share_of_its_oxygens_on_Hf": 0.33}, "W": {"effective_coordination_number": 4.39, "oxygen_bond_angstrom": 1.839, "share_of_its_oxygens_on_Si": 0.06, "share_of_its_oxygens_on_Hf": 0.39}}, "Si_O_Si_bridges": 44, "oxygens_on_one_Si": 8, "O_O_bonds": 0}, "structure_from_the_learned_potentials": {"cell_angstrom": [10.5, 10.5, 30.0], "elements": "O O O O O O Si Si Si O O O Si O Si Si Si Si O O O O O Si O O O Si O O Si O O O Si O O O Si O O Si O O O O O Si Si O Si O O O O O Si O O Si O Si O Si Si Si O O Si O O O O Hf Hf O Hf Hf O O Hf O O O Hf O O O O O O O Hf O Hf O O O O O Hf Hf O O O Hf Hf Hf O Hf O Hf O O O Hf O Hf O O O O O Hf O O O O O Hf O O Hf O Hf O O O Hf O O Hf Hf O O Dy O O Dy O O W Dy O O O O O W O O O Dy O O O O W O W", "tags": "11001100000011010001100001110101101101101100000100001011100001010101011112222112122221212122212121222122211211112112121221211112221211111111221211111111111111111111111111", "positions_angstrom": [[0.281, 5.57, 12.314], [3.084, 7.64, 13.095], [2.245, 6.961, 5.959], [9.739, 0.756, 5.173], [9.618, 1.575, 9.601], [7.628, 10.254, 9.609], [4.377, 3.445, 6.741], [8.325, 4.834, 6.521], [2.793, 5.748, 6.888], [3.972, 4.904, 6.108], [1.731, 2.239, 8.811], [9.006, 8.667, 5.5], [4.364, 0.811, 11.748], [4.848, 1.059, 13.264], [6.05, 4.673, 8.749], [8.511, 0.776, 10.516], [5.438, 9.182, 6.577], [8.047, 7.608, 6.298], [8.058, 1.578, 6.944], [1.095, 1.138, 11.195], [3.332, 7.646, 10.534], [2.16, 9.079, 7.71], [0.265, 2.458, 6.749], [9.608, 6.411, 8.532], [4.755, 3.789, 8.301], [7.043, 3.861, 9.701], [5.12, 0.252, 17.421], [0.436, 10.129, 11.241], [3.973, 8.956, 5.902], [8.489, 4.271, 11.824], [6.451, 1.424, 6.821], [7.577, 1.864, 11.298], [3.574, 5.009, 10.717], [10.213, 9.863, 7.38], [9.89, 4.874, 11.209], [0.303, 3.679, 10.54], [1.187, 9.284, 5.302], [5.517, 6.061, 9.44], [4.134, 3.786, 11.75], [9.506, 5.06, 7.634], [9.473, 5.975, 10.066], [2.106, 1.724, 18.117], [5.422, 9.258, 8.22], [1.712, 4.614, 7.359], [3.032, 2.526, 6.627], [6.487, 8.022, 6.171], [5.645, 2.652, 6.109], [3.911, 6.311, 9.738], [9.346, 2.083, 6.083], [3.34, 6.514, 8.2], [2.411, 8.58, 6.174], [6.914, 4.845, 7.368], [9.367, 10.364, 11.59], [8.411, 7.38, 7.906], [0.561, 9.581, 9.747], [1.17, 8.899, 12.023], [0.594, 2.178, 10.022], [0.404, 7.352, 8.303], [8.251, 6.157, 5.584], [1.647, 2.975, 7.382], [6.047, 0.08, 6.018], [2.777, 8.58, 11.774], [5.942, 1.275, 8.354], [7.208, 3.455, 11.254], [10.173, 9.781, 5.759], [6.046, 10.415, 9.223], [8.738, 3.546, 5.599], [5.329, 0.166, 10.62], [0.667, 8.96, 8.324], [5.786, 3.849, 11.953], [3.281, 10.094, 11.809], [3.845, 2.272, 11.184], [7.392, 9.848, 19.161], [2.086, 4.461, 23.295], [9.083, 4.454, 23.301], [0.334, 0.319, 23.003], [0.339, 7.044, 24.396], [9.124, 5.58, 19.47], [3.84, 5.599, 19.878], [7.337, 5.57, 23.016], [0.353, 8.196, 20.652], [7.337, 0.32, 23.01], [5.588, 5.9, 24.827], [0.318, 3.041, 22.812], [3.835, 1.791, 24.396], [9.082, 9.569, 21.104], [2.084, 0.651, 24.813], [9.204, 1.789, 20.588], [5.583, 3.089, 24.78], [1.595, 8.098, 16.879], [2.094, 8.344, 24.759], [3.853, 8.293, 22.808], [0.33, 1.792, 24.395], [1.886, 6.825, 20.863], [3.844, 7.046, 24.396], [5.107, 1.676, 20.526], [9.09, 8.341, 24.773], [9.455, 7.93, 16.181], [2.09, 5.904, 24.819], [2.077, 3.091, 24.762], [5.589, 9.706, 23.292], [1.83, 5.349, 19.379], [9.086, 0.646, 24.821], [3.838, 0.32, 23.001], [5.594, 8.342, 24.771], [7.346, 8.33, 20.664], [3.783, 7.527, 20.903], [5.589, 4.455, 23.304], [2.266, 5.46, 17.43], [5.851, 5.637, 19.388], [2.051, 4.179, 21.198], [4.014, 5.176, 16.61], [5.58, 0.646, 24.819], [6.947, 9.015, 16.566], [5.714, 4.181, 21.105], [7.333, 1.792, 24.403], [9.111, 7.069, 20.846], [9.085, 9.705, 23.294], [6.196, 6.999, 14.861], [9.092, 5.899, 24.825], [3.843, 3.042, 22.815], [2.481, 1.425, 16.572], [3.841, 5.568, 23.011], [3.8, 0.101, 20.553], [4.839, 3.358, 16.068], [5.509, 9.508, 21.218], [2.604, 3.129, 18.85], [9.076, 3.089, 24.779], [7.331, 3.039, 22.818], [2.087, 9.71, 23.288], [0.372, 6.78, 18.911], [0.335, 5.567, 23.01], [3.884, 3.232, 20.59], [3.926, 8.659, 19.322], [0.651, 2.649, 20.696], [8.789, 4.316, 21.177], [2.42, 1.659, 21.031], [7.099, 1.977, 18.645], [9.449, 0.272, 19.204], [0.303, 9.418, 19.12], [0.333, 8.292, 22.81], [7.341, 7.046, 24.402], [7.415, 2.919, 20.638], [7.343, 8.29, 22.813], [5.315, 6.345, 17.517], [7.5, 6.812, 16.61], [6.678, 1.631, 16.18], [0.7, 5.982, 15.27], [4.459, 1.296, 15.299], [2.895, 0.468, 18.81], [7.455, 4.34, 19.074], [6.41, 3.151, 17.29], [3.258, 9.35, 17.395], [7.272, 4.415, 16.465], [7.443, 6.984, 18.963], [0.169, 4.209, 19.464], [5.779, 6.949, 20.927], [3.715, 6.277, 15.027], [6.965, 0.008, 17.454], [9.35, 5.683, 17.38], [5.073, 3.852, 18.44], [5.474, 8.53, 12.844], [1.997, 5.69, 13.473], [4.27, 9.28, 15.31], [2.236, 9.37, 21.233], [3.348, 4.067, 13.12], [0.572, 1.603, 18.764], [0.256, 6.876, 16.725], [8.763, 0.467, 17.309], [4.753, 7.869, 14.245]]}, "structure_after_r2SCAN": {"cell_angstrom": [10.5, 10.5, 30.0], "elements": "O O O O O O Si Si Si O O O Si O Si Si Si Si O O O O O Si O O O Si O O Si O O O Si O O O Si O O Si O O O O O Si Si O Si O O O O O Si O O Si O Si O Si Si Si O O Si O O O O Hf Hf O Hf Hf O O Hf O O O Hf O O O O O O O Hf O Hf O O O O O Hf Hf O O O Hf Hf Hf O Hf O Hf O O O Hf O Hf O O O O O Hf O O O O O Hf O O Hf O Hf O O O Hf O O Hf Hf O O Dy O O Dy O O W Dy O O O O O W O O O Dy O O O O W O W", "tags": "11001100000011010001100001110101101101101100000100001011100001010101011112222112122221212122212121222122211211112112121221211112221211111111221211111111111111111111111111", "positions_angstrom": [[0.35, 5.563, 12.318], [3.263, 7.724, 13.145], [2.245, 6.961, 5.959], [9.739, 0.756, 5.173], [9.658, 1.587, 9.593], [7.7, 10.258, 9.534], [4.377, 3.445, 6.741], [8.325, 4.834, 6.521], [2.793, 5.748, 6.888], [3.972, 4.904, 6.108], [1.731, 2.239, 8.811], [9.006, 8.667, 5.5], [4.504, 0.78, 11.68], [5.142, 1.037, 13.124], [6.05, 4.673, 8.749], [8.558, 0.762, 10.482], [5.438, 9.182, 6.577], [8.047, 7.608, 6.298], [8.058, 1.578, 6.944], [1.137, 1.138, 11.192], [3.303, 7.62, 10.575], [2.16, 9.079, 7.71], [0.265, 2.458, 6.749], [9.608, 6.411, 8.532], [4.755, 3.789, 8.301], [7.072, 3.867, 9.679], [5.823, 0.034, 17.285], [0.481, 10.131, 11.247], [3.973, 8.956, 5.902], [8.558, 4.242, 11.807], [6.451, 1.424, 6.821], [7.607, 1.844, 11.258], [3.596, 5.026, 10.818], [10.213, 9.863, 7.38], [9.95, 4.879, 11.208], [0.366, 3.687, 10.543], [1.187, 9.284, 5.302], [5.508, 6.043, 9.467], [4.249, 3.705, 11.727], [9.506, 5.06, 7.634], [9.509, 5.97, 10.07], [2.8, 1.567, 17.942], [5.422, 9.258, 8.22], [1.712, 4.614, 7.359], [3.032, 2.526, 6.627], [6.487, 8.022, 6.171], [5.645, 2.652, 6.109], [3.91, 6.316, 9.746], [9.346, 2.083, 6.083], [3.34, 6.514, 8.2], [2.411, 8.58, 6.174], [6.914, 4.845, 7.368], [9.402, 10.361, 11.573], [8.411, 7.38, 7.906], [0.586, 9.56, 9.762], [1.249, 8.945, 12.065], [0.625, 2.181, 10.028], [0.404, 7.352, 8.303], [8.251, 6.157, 5.584], [1.647, 2.975, 7.382], [6.047, 0.08, 6.018], [2.853, 8.616, 11.835], [5.942, 1.275, 8.354], [7.282, 3.441, 11.216], [10.173, 9.781, 5.759], [6.111, 10.395, 9.178], [8.738, 3.546, 5.599], [5.42, 0.05, 10.59], [0.667, 8.96, 8.324], [5.877, 3.853, 11.943], [3.385, 10.117, 11.849], [3.991, 2.226, 11.087], [8.11, 9.658, 18.973], [2.822, 4.31, 23.077], [9.819, 4.304, 23.083], [1.07, 0.168, 22.785], [1.076, 6.893, 24.178], [9.832, 5.408, 19.242], [4.558, 5.451, 19.673], [8.073, 5.419, 22.798], [1.079, 8.047, 20.415], [8.073, 0.17, 22.792], [6.325, 5.749, 24.609], [1.055, 2.89, 22.594], [4.572, 1.64, 24.178], [9.827, 9.415, 20.887], [2.82, 0.5, 24.595], [9.916, 1.638, 20.386], [6.319, 2.938, 24.562], [2.268, 7.892, 16.631], [2.831, 8.193, 24.541], [4.59, 8.142, 22.59], [1.067, 1.641, 24.177], [2.604, 6.686, 20.638], [4.58, 6.895, 24.178], [5.85, 1.53, 20.375], [9.826, 8.19, 24.555], [10.112, 7.724, 15.886], [2.826, 5.753, 24.601], [2.814, 2.94, 24.544], [6.326, 9.555, 23.074], [2.553, 5.208, 19.151], [9.822, 0.495, 24.603], [4.575, 0.17, 22.783], [6.33, 8.191, 24.553], [8.068, 8.145, 20.429], [4.51, 7.385, 20.674], [6.325, 4.304, 23.086], [3.007, 5.298, 17.211], [6.548, 5.464, 19.155], [2.786, 4.039, 20.978], [4.649, 5.018, 16.232], [6.317, 0.495, 24.601], [7.665, 8.82, 16.386], [6.449, 4.051, 20.908], [8.07, 1.641, 24.185], [9.824, 6.925, 20.596], [9.821, 9.554, 23.076], [6.699, 7.001, 14.686], [9.829, 5.748, 24.607], [4.58, 2.891, 22.597], [3.15, 1.173, 16.411], [4.578, 5.417, 22.793], [4.535, -0.036, 20.362], [5.471, 3.169, 15.954], [6.221, 9.338, 20.997], [3.288, 2.978, 18.645], [9.813, 2.938, 24.561], [8.068, 2.888, 22.6], [2.824, 9.559, 23.07], [1.078, 6.622, 18.678], [1.072, 5.416, 22.792], [4.625, 3.09, 20.361], [4.605, 8.491, 19.078], [1.377, 2.508, 20.488], [9.518, 4.164, 20.963], [3.148, 1.525, 20.837], [7.825, 1.78, 18.459], [10.157, 0.116, 19.002], [1.036, 9.275, 18.884], [1.07, 8.141, 22.592], [8.078, 6.895, 24.184], [8.135, 2.753, 20.435], [8.079, 8.139, 22.595], [5.984, 6.049, 17.246], [8.142, 6.614, 16.335], [7.344, 1.449, 16.009], [1.356, 5.722, 15.105], [5.085, 1.108, 15.18], [3.612, 0.344, 18.651], [8.169, 4.16, 18.862], [7.087, 2.954, 17.139], [3.843, 9.242, 17.194], [7.915, 4.218, 16.267], [8.128, 6.805, 18.707], [0.896, 4.064, 19.256], [6.506, 6.793, 20.692], [4.301, 6.071, 14.633], [7.665, -0.184, 17.265], [10.021, 5.51, 17.17], [5.794, 3.57, 18.367], [5.758, 8.21, 12.503], [2.291, 5.653, 13.123], [4.835, 9.184, 15.11], [2.97, 9.224, 21.023], [3.476, 3.885, 13.11], [1.277, 1.447, 18.582], [0.904, 6.7, 16.499], [9.465, 0.287, 17.109], [5.188, 7.725, 14.034]]}, "notes_on_the_results": {"known_limit": "Where our DFT code holds a lanthanide's 4f shell in the core, it uses pslibrary's PAW files with an added f projector. That projector was set by agreement with VASP, so a repeat in VASP isn't wholly independent. "}, "run_times": ["melt and quench of 2 cells with the learned potential PET-MAD, 64 runs (170 atoms): 2,054 to 5,430 s each on 4 vCPUs (AMD EPYC, Intel Xeon).", "r²SCAN relaxation in our DFT code, 128 runs (170 atoms): 115 to 960 s each on 16 vCPUs (AMD EPYC, Intel Xeon).", "HSE06 single point in our DFT code, 4 runs (170 atoms): 704 to 1,156 s each on 16 vCPUs (AMD EPYC, Intel Xeon)."]}